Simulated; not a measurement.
{"series": "cyclo[C(CHCH)CHCHCHCHCH]* → cyclo[C(CHCH)CCHCHCHCH]* + H*, on the clean faces of conductors", "what_changes": "the face", "about": "These values are gathered from the members' own records, and the series may have further members that aren't given here. A pair of members is compared in the methods that have both. The methods disagree on it if two put it in opposite orders, each by more than any stated margin, and it's otherwise too close to tell if one is within that margin. Signs are counted likewise. A percentage is null where the mean size is within the margin. Agreement between methods doesn't show that they're right.", "quantities": [{"quantity": "the reaction's energy, in eV", "methods_and_checks": ["Plane-wave PAW DFT. rev-vdW-DF2 made the structures and vibrations, from starts that learned potentials proposed, and r²SCAN+rVV10, optB88-vdW and RPBE are single points on those structures. optB88-vdW is close kin to rev-vdW-DF2, so their agreement shows little, and RPBE has no dispersion, so it binds large fragments too weakly. A star marks what is adsorbed. Each fragment is alone in its cell on a clean face, where a film that grows is crowded and rough. Energies are electronic, with no zero-point energy unless they say so. Against 9 binding energies of H, O and small molecules on Ru, Rh and Ir, derived from measurements, the mean absolute error was 0.33 eV (29% of the mean size) in rev-vdW-DF2, 0.49 (43%) in r²SCAN+rVV10, 0.33 (29%) in optB88-vdW and 0.29 (25%) in RPBE. In rev-vdW-DF2, all of them were too strong. RPBE's error is mostly that of NH₃ and two alkanes, which it binds too weakly or not at all. In rev-vdW-DF2, 7 differences between them of over 0.2 eV (0.61 on average) were 25% off, and 100% had the right sign. So rev-vdW-DF2 missed our pass mark (0.2 eV and 25%, with differences under 50% off and 85% right in sign). Trends between faces are barely tested. No measured case had a halogen, a precursor or a large ligand, or was on Mo or a compound."], "members": [{"member": "Mo(321)", "rev-vdW-DF2": -0.2, "r²SCAN+rVV10": -0.21, "optB88-vdW": -0.09, "RPBE": 0.13}, {"member": "Ru(10-15)", "rev-vdW-DF2": -0.1, "r²SCAN+rVV10": -0.23, "optB88-vdW": 0.01, "RPBE": 0.21}], "agreement": {"margin": 0.05, "all methods but RPBE": {"on_each_member's_sign": {"agree": 1, "disagree": 0, "too_close_to_tell": 1}, "on_each_pair's_order": {"agree": 0, "disagree": 0, "too_close_to_tell": 1}}, "all methods": {"on_each_member's_sign": {"agree": 0, "disagree": 2}, "on_each_pair's_order": {"agree": 0, "disagree": 0, "too_close_to_tell": 1}}, "r²SCAN+rVV10 against rev-vdW-DF2": {"on_each_member's_sign": {"agree": 2, "disagree": 0}, "on_each_pair's_order": {"agree": 0, "disagree": 0, "too_close_to_tell": 1}, "mean_difference": -0.07, "mean_absolute_difference_as_percent_of_the_mean_size": 46.7, "mean_absolute_difference_in_changes_between_members_as_percent_of_their_mean_size": 120.0}, "optB88-vdW against rev-vdW-DF2": {"on_each_member's_sign": {"agree": 1, "disagree": 0, "too_close_to_tell": 1}, "on_each_pair's_order": {"agree": 1, "disagree": 0}, "mean_difference": 0.11, "mean_absolute_difference_as_percent_of_the_mean_size": 73.3, "mean_absolute_difference_in_changes_between_members_as_percent_of_their_mean_size": 0.0}, "RPBE against rev-vdW-DF2": {"on_each_member's_sign": {"agree": 0, "disagree": 2}, "on_each_pair's_order": {"agree": 1, "disagree": 0}, "mean_difference": 0.32, "mean_absolute_difference_as_percent_of_the_mean_size": 213.3, "mean_absolute_difference_in_changes_between_members_as_percent_of_their_mean_size": 20.0}}}, {"quantity": "the barrier, as the rise from the reactants to the highest of them, the top and the products, in eV", "methods_and_checks": ["Plane-wave PAW DFT. rev-vdW-DF2 made the structures and vibrations, from starts that learned potentials proposed, and r²SCAN+rVV10, optB88-vdW and RPBE are single points on those structures. optB88-vdW is close kin to rev-vdW-DF2, so their agreement shows little, and RPBE has no dispersion, so it binds large fragments too weakly. A star marks what is adsorbed. Each fragment is alone in its cell on a clean face, where a film that grows is crowded and rough. Energies are electronic, with no zero-point energy unless they say so. Against 15 barriers of small molecules on Ru, Rh, Ir and NiAl, derived from measurements (three are those of functionals that match molecular beams, one of them RPBE), the mean absolute error was 0.41 eV (46% of the mean size) in rev-vdW-DF2, 0.50 (55%) in r²SCAN+rVV10, 0.35 (39%) in optB88-vdW and 0.16 (18%) in RPBE. On average rev-vdW-DF2 put the 7 from the gas 0.56 eV (77%) too low, the 5 splittings on the surface 0.29 eV (31%) too low and the 3 recombinations 0.28 eV (22%) too high. In rev-vdW-DF2, 29 differences between them of over 0.2 eV (0.87 on average) were 58% off, and 86% had the right sign. So rev-vdW-DF2 missed our pass mark (0.2 eV and 25%, with differences under 50% off and 85% right in sign). RPBE met it. Trends between faces are barely tested. No measured case had a halogen, a precursor or a large ligand, or was on Mo or a silicide."], "members": [{"member": "Mo(321)", "rev-vdW-DF2": 0.78, "r²SCAN+rVV10": 0.84, "optB88-vdW": 0.94, "RPBE": 1.14}, {"member": "Ru(10-15)", "rev-vdW-DF2": 0.75, "r²SCAN+rVV10": 0.72, "optB88-vdW": 0.84, "RPBE": 0.96}], "agreement": {"margin": 0.05, "all methods but RPBE": {"on_each_member's_sign": {"agree": 2, "disagree": 0}, "on_each_pair's_order": {"agree": 0, "disagree": 0, "too_close_to_tell": 1}}, "all methods": {"on_each_member's_sign": {"agree": 2, "disagree": 0}, "on_each_pair's_order": {"agree": 0, "disagree": 0, "too_close_to_tell": 1}}, "r²SCAN+rVV10 against rev-vdW-DF2": {"on_each_member's_sign": {"agree": 2, "disagree": 0}, "on_each_pair's_order": {"agree": 0, "disagree": 0, "too_close_to_tell": 1}, "mean_difference": 0.015, "mean_absolute_difference_as_percent_of_the_mean_size": 5.9, "mean_absolute_difference_in_changes_between_members_as_percent_of_their_mean_size": null}, "optB88-vdW against rev-vdW-DF2": {"on_each_member's_sign": {"agree": 2, "disagree": 0}, "on_each_pair's_order": {"agree": 0, "disagree": 0, "too_close_to_tell": 1}, "mean_difference": 0.125, "mean_absolute_difference_as_percent_of_the_mean_size": 16.3, "mean_absolute_difference_in_changes_between_members_as_percent_of_their_mean_size": null}, "RPBE against rev-vdW-DF2": {"on_each_member's_sign": {"agree": 2, "disagree": 0}, "on_each_pair's_order": {"agree": 0, "disagree": 0, "too_close_to_tell": 1}, "mean_difference": 0.285, "mean_absolute_difference_as_percent_of_the_mean_size": 37.3, "mean_absolute_difference_in_changes_between_members_as_percent_of_their_mean_size": null}}}]}